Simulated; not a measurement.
{"formula": "GaSn5", "space_group": "Cmmm", "property": "Bader charges", "method": {"name": "r²SCAN, with Bader's analysis of the density", "program": "our DFT code", "known_error": "In our tests on over 100 crystals, our DFT code's and VASP's mean charges of an element differed by 0.01 e in the median, and by about 0.3 e at most, in perchlorates, where our DFT code's match a calculation with all the electrons."}, "notes": ["A Bader charge is not an oxidation state: in a salt it's usually smaller, and in an alloy it also counts how the atoms share the space.", "Our own script averages the atoms' charges, and gives any maximum of the density on a bond between two like atoms of a non-metal or metalloid to those atoms.", "Electrons between the atoms, as in an electride, count as an atom's unless the density has a maximum there.", "The values leave out spin–orbit coupling.", "The remaining notes are on the crystal's structure and ground state.", "r²SCAN puts grey tin, the reference for Sn, about 0.1 eV per atom too far below white tin, the metal (against the real difference in Mehl et al., arXiv:2010.07168). So a metal's formation energy can be about 0.1 eV too high for each Sn atom, as our fit to measured intermetallics also finds, with a wide scatter. That changes its energy above the hull only where elemental Sn is a competing phase."], "structure": {"cell": {"a": 5.175, "b": 14.538, "c": 4.115}, "sites": [["Ga", "2a", 0, 0, 0], ["Sn", "2c", 0.5, 0, 0.5], ["Sn", "4i", 0, 0.324, 0], ["Sn", "4j", 0, 0.1488, 0.5]], "relaxed_in": "r²SCAN", "starting_structure": "a calculated one from the Alexandria database"}, "values": {"mean_charges_e": {"Ga": -0.04, "Sn": 0.01}, "mean_basin_volumes_Å3": {"Ga": 21.0, "Sn": 26.8}}, "ground_state": {"method": "r²SCAN", "program": "our DFT code", "energy_above_hull_meV_per_atom": 224, "magnetic_order": "none"}, "run_times": {"this_property": ["Our DFT code, r²SCAN single point with Bader charges (6 atoms, 560 k-points): 11 s on 4 vCPUs (AMD EPYC)."]}}